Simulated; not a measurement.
{"material": "amorphous SiO₂/largely crystalline HfO₂ with an oxide layer of 75% Ti and 25% Mg", "family": "dipole layers between amorphous silica and largely crystalline hafnia", "design": {"dopant": "Mg", "codopant": "Ti", "share": 75}, "added_cations_1e14_per_cm2": {"Mg": 1.81, "Ti": 5.44}, "method": "Learned potentials made this structure. NEP89 quenched the two films, and PET-MAD relaxed them, and then, with every mass set to 25 u, melted the middle of the stack at 5000 K, held it at 3200 K for 4.5 ps, cooled it to 1400 K in 9 ps and then to 100 K, and relaxed it. r²SCAN at 500 eV (PAW, Γ point, dipole correction) then relaxed it for up to 12 steps, towards 0.12 eV/Å. Atoms tagged 0 stayed where the potentials put them, and those tagged 2 moved as one body. The undoped stacks' and crystalline oxides' values were calculated beforehand in the DFT code, with the same PAW files. A threshold shift is the vacuum step of a blank, which is the same stack with a layer of HfO₂, less this stack's.", "check_against_measurements": "This method missed its check: for six elements, differences between mean shifts were 0.32 V off, where 0.25 was allowed and predicting no change gives 0.44. That supports a large change's direction, and not its size. The other quantities are unchecked. Measured with Ti alone, in other stacks: about +0.25 V for 1 nm of its oxide (Maeng et al., Applied Physics Letters 96, 082905, 2010).", "limits": "There is no silicon channel, gate metal or fixed charge, and the layer was put at the interface by hand. The potentials have no explicit long-range electrostatics. PET-MAD's energies favour large dipoles more than r²SCAN's do, so it probably exaggerates differences between layers. The slab's free faces can set its gap. The melt's height is fixed by an assumed volume for each oxide, which the added thickness mostly repeats.", "note": "This is one small glass. Its step scatters from glass to glass by 0.6 to 1.2 V, depending on the layer, so only the mean of many is a prediction. A state's shares are as the DFT code divides it among the atoms, and another division would give other shares.", "zero_of_the_shifts": "The blank only adds HfO₂ to HfO₂, which should shift nothing, yet its vacuum step lies 0.26 ± 0.05 V from that of the stack with no layer, for an unknown cause. So the zero of these shifts is unsure by about that much, and those from the blank were mostly more negative than the measured ones. This layer's mean shift is negative from the blank and positive from the stack with no layer, so the calculation doesn't show which way it moves a threshold.", "threshold_shift_of_all_cells_V": {"mean": -0.209, "standard_error": 0.064, "cells": 125, "mean_from_the_stack_with_no_layer": 0.057}, "r2SCAN": {"vacuum_step_hafnia_less_silica_eV": -1.952, "slab_gap_eV": 2.676, "highest_filled_state_shares": {"O": 0.95, "Si": 0.04, "Hf": 0.0, "Ti": 0.0, "Mg": 0.01}, "lowest_empty_state_shares": {"O": 0.19, "Si": 0.0, "Hf": 0.06, "Ti": 0.76, "Mg": 0.0}, "threshold_shift_V": 0.569, "largest_force_left_eV_per_angstrom": 0.808, "dopants": {"Mg": {"effective_coordination_number": 4.16, "oxygen_bond_angstrom": 1.994, "share_of_its_oxygens_on_Si": 0.62, "share_of_its_oxygens_on_Hf": 0.5}, "Ti": {"effective_coordination_number": 4.34, "oxygen_bond_angstrom": 1.876, "share_of_its_oxygens_on_Si": 0.36, "share_of_its_oxygens_on_Hf": 0.56}}, "Si_O_Si_bridges": 39, "oxygens_on_one_Si": 18, "O_O_bonds": 0}, "structure_from_the_learned_potentials": {"cell_angstrom": [10.5, 10.5, 29.0], "elements": "O O O O O O O O Si O Si O O O Si O Si O O Si O Si O O Si Si Si O O O Si O O O Si O Si O O O Si O O O O O O O O Si Si Si Si O Si O O O O Si O O Si O Si O Si O O O Si Si Hf O O Hf Hf O O O O Hf O O O O O Hf O Hf O O O O Hf O O Hf O Hf O Hf O O O O O O Hf O O O O Hf Hf Hf O Hf O O Hf O O O Hf O Hf O O O Hf Hf O O Hf O Hf O O O Hf O Hf O O O Ti Mg Mg O O O O Ti O Ti O O O Ti O O O Ti O Ti", "tags": "0010101011011011001010000001111001010101011010001010001011110011101010112121222212122121111211212112121222112222121121221121221221221121111212111111111111111111111111", "positions_angstrom": [[5.346, 7.885, 5.64], [6.791, 5.822, 6.041], [8.223, 10.136, 10.389], [0.037, 2.566, 6.856], [4.209, 8.214, 13.47], [3.437, 4.273, 8.275], [9.869, 4.716, 9.909], [1.665, 0.792, 5.888], [4.042, 1.577, 13.935], [5.887, 0.606, 10.413], [1.586, 2.216, 6.65], [7.192, 4.793, 9.973], [1.498, 8.583, 11.362], [2.336, 8.826, 7.387], [7.366, 0.805, 9.696], [10.348, 2.942, 11.897], [7.77, 0.373, 6.489], [4.191, 5.452, 6.017], [7.841, 2.236, 10.284], [1.474, 7.513, 7.863], [4.822, 0.26, 14.505], [8.383, 5.905, 6.31], [7.542, 0.557, 8.084], [5.347, 9.317, 7.837], [9.937, 8.491, 6.1], [5.214, 8.133, 8.951], [2.143, 9.734, 6.025], [4.122, 0.619, 19.932], [10.372, 1.366, 14.71], [3.27, 6.618, 11.744], [0.052, 8.544, 12.091], [5.153, 6.782, 8.036], [8.458, 3.424, 8.176], [10.35, 4.183, 14.419], [2.932, 2.97, 9.09], [3.998, 1.254, 12.308], [5.375, 6.476, 6.439], [6.58, 8.12, 9.914], [8.534, 5.994, 7.935], [5.082, 2.795, 14.101], [9.028, 3.075, 6.678], [4.285, 3.887, 19.736], [1.716, 3.408, 10.063], [8.937, 9.77, 6.19], [1.02, 5.274, 11.832], [9.098, 7.178, 5.564], [3.725, 9.862, 5.584], [1.899, 6.135, 7.083], [9.135, 8.015, 11.294], [8.52, 4.809, 9.046], [3.807, 6.646, 13.286], [2.922, 4.879, 6.844], [5.168, 9.394, 6.208], [10.449, 7.977, 7.555], [7.672, 8.739, 10.97], [0.84, 8.941, 5.321], [3.938, 8.336, 9.942], [10.249, 10.049, 12.645], [10.465, 7.532, 13.336], [9.462, 0.307, 13.859], [6.382, 10.398, 5.775], [2.355, 1.893, 8.037], [2.628, 7.63, 10.647], [4.056, 2.165, 9.812], [0.674, 0.709, 18.693], [8.192, 1.866, 5.981], [4.908, 1.738, 11.071], [2.261, 3.598, 6.052], [1.771, 7.079, 9.387], [8.988, 4.465, 5.826], [0.522, 4.115, 10.914], [7.168, 3.535, 11.004], [4.006, 2.408, 23.254], [8.783, 9.62, 14.748], [2.717, 4.161, 23.624], [5.687, 3.894, 18.112], [1.34, 4.16, 22.154], [0.218, 9.41, 21.857], [7.998, 5.903, 21.663], [7.992, 9.405, 21.662], [9.602, 0.851, 19.093], [4.002, 9.408, 23.254], [7.596, 4.053, 14.846], [5.471, 5.909, 21.856], [5.156, 7.658, 23.675], [9.971, 3.417, 16.874], [2.744, 9.408, 21.671], [8.819, 4.957, 16.1], [1.732, 4.004, 19.995], [1.018, 2.805, 15.532], [1.435, 7.925, 19.908], [7.962, 7.657, 23.615], [6.972, 0.582, 20.048], [6.802, 7.784, 20.011], [1.339, 7.661, 22.155], [4.058, 7.69, 19.736], [2.711, 0.658, 23.625], [2.965, 9.386, 19.525], [5.294, 5.845, 18.765], [4.008, 5.908, 23.252], [6.945, 2.232, 18.088], [6.591, 4.16, 22.149], [4.478, 9.438, 18.074], [10.403, 7.661, 23.679], [5.158, 4.159, 23.676], [2.714, 7.661, 23.627], [9.894, 6.007, 17.884], [1.807, 4.481, 16.391], [9.251, 9.408, 23.246], [2.748, 5.912, 21.67], [0.22, 2.411, 21.858], [5.467, 9.41, 21.859], [6.945, 4.129, 20.008], [9.253, 2.409, 23.247], [5.608, 0.616, 18.472], [0.622, 4.374, 18.297], [5.154, 0.66, 23.678], [3.045, 2.325, 19.525], [7.961, 0.661, 23.611], [10.401, 0.659, 23.675], [8.03, 8.556, 16.376], [5.704, 3.09, 11.481], [7.964, 4.162, 23.624], [9.497, 4.065, 19.55], [6.584, 0.66, 22.146], [7.994, 2.417, 21.663], [8.17, 9.235, 19.499], [0.223, 5.911, 21.862], [10.405, 4.158, 23.677], [1.347, 9.824, 18.145], [1.337, 0.66, 22.153], [9.252, 5.907, 23.249], [4.118, 7.118, 16.848], [7.078, 9.809, 17.809], [6.587, 7.66, 22.145], [9.348, 7.539, 19.753], [3.468, 5.744, 19.761], [7.567, 4.76, 17.623], [1.224, 7.499, 16.661], [2.746, 2.406, 21.672], [8.055, 5.949, 19.304], [5.468, 2.41, 21.858], [8.259, 2.496, 19.582], [2.135, 5.878, 18.333], [7.974, 4.049, 12.298], [7.02, 8.766, 12.501], [0.33, 7.77, 18.359], [8.535, 7.814, 13.633], [0.838, 5.826, 13.581], [1.37, 2.064, 17.98], [2.627, 6.258, 14.38], [9.484, 8.935, 17.776], [4.381, 2.179, 17.916], [5.603, 9.244, 13.849], [5.092, 5.701, 13.56], [9.162, 3.059, 13.232], [8.38, 1.374, 13.246], [7.17, 7.238, 17.697], [8.621, 6.849, 15.357], [2.536, 6.338, 16.381], [6.334, 8.524, 15.247], [1.569, 0.753, 20.083], [2.643, 2.004, 14.627], [5.755, 4.333, 14.633], [5.116, 4.484, 16.277], [5.328, 7.637, 18.146]]}, "structure_after_r2SCAN": {"cell_angstrom": [10.5, 10.5, 29.0], "elements": "O O O O O O O O Si O Si O O O Si O Si O O Si O Si O O Si Si Si O O O Si O O O Si O Si O O O Si O O O O O O O O Si Si Si Si O Si O O O O Si O O Si O Si O Si O O O Si Si Hf O O Hf Hf O O O O Hf O O O O O Hf O Hf O O O O Hf O O Hf O Hf O Hf O O O O O O Hf O O O O Hf Hf Hf O Hf O O Hf O O O Hf O Hf O O O Hf Hf O O Hf O Hf O O O Hf O Hf O O O Ti Mg Mg O O O O Ti O Ti O O O Ti O O O Ti O Ti", "tags": "0010101011011011001010000001111001010101011010001010001011110011101010112121222212122121111211212112121222112222121121221121221221221121111212111111111111111111111111", "positions_angstrom": [[5.346, 7.885, 5.64], [6.791, 5.822, 6.041], [8.27, 10.16, 10.378], [0.037, 2.566, 6.856], [4.654, 7.884, 13.462], [3.437, 4.273, 8.275], [9.897, 4.807, 9.864], [1.665, 0.792, 5.888], [4.51, 1.309, 13.97], [5.902, 0.609, 10.268], [1.586, 2.216, 6.65], [7.266, 4.784, 10.067], [1.668, 8.421, 11.451], [2.336, 8.826, 7.387], [7.413, 0.812, 9.678], [10.302, 3.127, 11.862], [7.77, 0.373, 6.489], [4.191, 5.452, 6.017], [7.887, 2.223, 10.329], [1.474, 7.513, 7.863], [5.229, -0.054, 14.517], [8.383, 5.905, 6.31], [7.542, 0.557, 8.084], [5.347, 9.317, 7.837], [9.937, 8.491, 6.1], [5.214, 8.133, 8.951], [2.143, 9.734, 6.025], [4.866, 0.325, 19.925], [10.793, 1.316, 14.437], [3.532, 6.46, 11.66], [0.105, 8.426, 11.911], [5.153, 6.782, 8.036], [8.458, 3.424, 8.176], [10.763, 4.153, 14.353], [2.932, 2.97, 9.09], [4.298, 1.034, 12.368], [5.375, 6.476, 6.439], [6.644, 8.117, 9.843], [8.534, 5.994, 7.935], [5.665, 2.44, 14.091], [9.028, 3.075, 6.678], [5.014, 3.605, 19.731], [1.674, 3.432, 9.999], [8.937, 9.77, 6.19], [1.168, 5.368, 11.716], [9.098, 7.178, 5.564], [3.725, 9.862, 5.584], [1.899, 6.135, 7.083], [9.358, 7.99, 10.873], [8.52, 4.809, 9.046], [4.119, 6.366, 13.182], [2.922, 4.879, 6.844], [5.168, 9.394, 6.208], [10.449, 7.977, 7.555], [7.851, 8.668, 10.806], [0.84, 8.941, 5.321], [3.987, 8.317, 9.972], [10.345, 9.947, 12.461], [10.403, 7.417, 13.149], [9.772, 0.231, 13.758], [6.382, 10.398, 5.775], [2.355, 1.893, 8.037], [2.738, 7.492, 10.65], [3.866, 2.063, 9.954], [1.412, 0.448, 18.738], [8.192, 1.866, 5.981], [4.936, 1.661, 11.031], [2.261, 3.598, 6.052], [1.835, 7.059, 9.372], [8.988, 4.465, 5.826], [0.555, 4.22, 10.848], [7.168, 3.493, 11.048], [4.793, 2.098, 23.262], [9.258, 9.581, 14.793], [3.504, 3.851, 23.632], [6.367, 3.624, 18.036], [2.128, 3.85, 22.162], [1.005, 9.1, 21.866], [8.785, 5.593, 21.672], [8.78, 9.095, 21.671], [10.341, 0.584, 19.127], [4.79, 9.098, 23.263], [8.214, 3.849, 14.882], [6.258, 5.599, 21.864], [5.944, 7.348, 23.683], [10.631, 3.127, 16.802], [3.532, 9.098, 21.68], [9.477, 4.785, 16.115], [2.483, 3.77, 19.996], [1.453, 2.735, 15.254], [2.193, 7.606, 19.897], [8.75, 7.347, 23.624], [7.708, 0.279, 20.053], [7.607, 7.405, 20.045], [2.127, 7.351, 22.164], [4.755, 7.384, 19.657], [3.499, 0.348, 23.634], [3.697, 9.098, 19.515], [5.838, 5.534, 18.596], [4.795, 5.598, 23.26], [7.651, 1.977, 18.1], [7.379, 3.85, 22.157], [5.195, 9.164, 18.028], [11.19, 7.351, 23.687], [5.946, 3.849, 23.685], [3.502, 7.351, 23.636], [10.573, 5.686, 17.896], [2.375, 4.257, 16.291], [10.038, 9.098, 23.255], [3.535, 5.602, 21.679], [1.008, 2.1, 21.866], [6.254, 9.1, 21.867], [7.68, 3.86, 20.009], [10.04, 2.099, 23.256], [6.321, 0.353, 18.464], [1.348, 4.032, 18.25], [5.941, 0.349, 23.687], [3.783, 2.045, 19.54], [8.748, 0.351, 23.62], [11.188, 0.349, 23.684], [8.701, 8.412, 16.394], [5.657, 3.07, 11.357], [8.751, 3.851, 23.633], [10.219, 3.75, 19.513], [7.371, 0.35, 22.155], [8.782, 2.107, 21.672], [8.844, 8.912, 19.506], [1.011, 5.601, 21.871], [11.193, 3.848, 23.686], [2.059, 9.561, 18.159], [2.125, 0.35, 22.162], [10.04, 5.597, 23.258], [4.682, 6.851, 16.617], [7.836, 9.648, 17.788], [7.374, 7.35, 22.154], [10.108, 7.239, 19.757], [4.11, 5.433, 19.713], [8.213, 4.572, 17.633], [1.779, 7.244, 16.625], [3.533, 2.096, 21.68], [8.824, 5.618, 19.341], [6.256, 2.1, 21.867], [8.97, 2.187, 19.586], [2.792, 5.587, 18.252], [7.798, 3.886, 12.489], [7.324, 8.616, 12.394], [1.025, 7.458, 18.385], [8.593, 7.69, 13.769], [1.032, 5.875, 13.492], [2.074, 1.852, 18.135], [2.898, 6.076, 14.256], [10.154, 8.62, 17.791], [5.081, 1.898, 17.901], [6.009, 8.958, 13.803], [5.336, 5.33, 13.486], [9.257, 3.018, 13.304], [8.607, 1.292, 13.302], [7.692, 7.094, 17.625], [9.29, 6.667, 15.45], [3.057, 6.084, 16.26], [7.076, 8.165, 14.98], [2.33, 0.419, 20.113], [3.154, 1.815, 14.67], [6.319, 4.039, 14.455], [5.837, 4.159, 16.154], [5.867, 7.297, 17.956]]}, "run_times": ["melt and quench of 2 cells with the learned potential PET-MAD, 64 runs (166 atoms): 2,293 to 5,733 s each on 4 vCPUs (AMD EPYC, Intel Xeon).", "r²SCAN relaxation, 127 runs (166 atoms): 90 to 1,188 s each on 16 vCPUs (AMD EPYC, Intel Xeon).", "HSE06 single point, 4 runs (166 atoms): 429 to 590 s each on 16 vCPUs (AMD EPYC)."]}